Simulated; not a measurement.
{"title": "A matched pair for the selective deposition of HfO₂: HfCp(NMe₂)₃, with PhSH as the inhibitor, on Cu(111) and on SiO₂", "precursor": "HfCp(NMe₂)₃ [(cyclopentadienyl)tris(dimethylamido)hafnium]", "inhibitor": "PhSH [benzenethiol]", "co-reactant": "H₂O [water]", "series": ["Selective deposition: HfCp(NMe₂)₃ [(cyclopentadienyl)tris(dimethylamido)hafnium], after each inhibitor, on two surfaces. The first is bare Cu(111), and the second is amorphous SiO₂ with 4.1 OH per nm²"], "method": "Plane-wave PAW DFT, on periodic slabs. Learned potentials quenched any glass and proposed the poses and paths, and r²SCAN+rVV10 refined the lowest, so it gives the structures, bond lengths and charges. The other functionals' energies are single points on those structures, with hybrids only where the slab has a gap. A lower pose or path may exist, and only a few sorts of first reaction were searched. On a layer those were up to three sorts at what is left of the surface, and one attack on the inhibitor.", "known_errors": "Such calculations failed our test of whether they predict a measured selectivity. A kinetic rule, which we fixed beforehand, turned their energies into a call of growth on one surface, on the other, or with no selectivity. It was right for 22 of 50 published cases (44%), where always saying “no selectivity” is right for 25. Of the 25 selective cases it got 6 and had 3 backwards, and it called 9 of the other 25 selective. Where all the functionals agreed it was right for 19 of 38. On 24 further cases it got 11, as does that same guess. This tests the slabs, the energies and that rule together, and says nothing of any one energy's accuracy. The simpler comparisons of rates that are given here weren't tested themselves, and neither they nor the methods' agreement should be read as a forecast of whether or where a film grows. Each surface is one small, ideal patch, which is taken to stay as it is. A rate is that of the most reactive site that was found, however scarce, so a face with few such sites can seem as reactive as one with many. Steps, grain boundaries, dirt, later reactions, the precursor's decomposition in the gas and the growth of nuclei are left out, so a ratio of first steps' rates isn't a film's selectivity. This method's transition states missed our check against measurements: r²SCAN+rVV10 put 18 of 19, mostly of small molecules on silicon and metals, lower against the gas than experiments do, and was off by 0.38 eV on average (76% of their mean size, or 3.7 decades in a rate at 250 °C), and rev-vdW-DF2 by 0.30 eV (59%). A second check judged r²SCAN+rVV10's mean errors by pass marks that we fixed beforehand. Its measurements are mostly of small molecules, and its desorptions mostly of weakly bound ones, near 200 K. The 55 free-energy barriers to desorption from metals were 22% off, mostly too high, which passes, but is no better than guessing one value for all (rev-vdW-DF2 was 30% off, mostly too low, and misses). Without Au and Ag r²SCAN+rVV10's error is 32%, which would miss. The 31 on bare oxides and graphite were 18% off, which passes (rev-vdW-DF2 was 29% off, and misses). The 20 prefactors of desorption were 1.5 decades off, mostly too high, which only just passes, but is no better than guessing one value for all. The 16 free-energy barriers to a first reaction on metals were 26% off, mostly too low, which misses (rev-vdW-DF2 was 26% off, mostly too low, and misses). The 14 free-energy barriers to a layer's decomposition on metals were 51% off, mostly too high, which misses, and is no better than guessing one value for all (rev-vdW-DF2 was 50% off, and misses). The worst was four times too high, in a perfect layer that left its fragments no free site, and 3 more layers gave no value. The 10 chances that a precursor reacts at a collision were 4.2 decades off, too high in 8, which misses, and is no better than guessing one value for all (rev-vdW-DF2 was 4.0 decades off, too high in 8, and misses). About half of those references are our estimates from the dose that saturates a face, whereas the calculation is for its best site. The 12 chances that H₂ or CH₄ reacts at a collision with a metal were 1.6 decades off, too high in 12, which passes (rev-vdW-DF2 was 1.0 decades off, too high in 10, and passes). The 43 full layers' densities were 27% off, which misses. On metals the outcome was right for 42 of 43 molecules that react on heating, and 18 of 27 that leave whole, which misses. Another 5 of its slowest cases hadn't ended. No rate was checked for a precursor of Mo, Ru or Hf, on a native oxide, or for any precursor on a layer. The SiO₂ slab isn't in its lowest form. The values here count from the slab as it was prepared, unless they say otherwise.", "definitions": "Energies are electronic ones, in eV, with no zero-point term. A binding energy, a top and a reaction energy count from the surface and the molecule apart, and are negative where they lie lower. A reaction's top is its highest saddle, or what stands in for one, and its products may lie higher still. Its barrier is that top above the whole molecule's bound state, as it's given. No barrier was searched between that state and the gas or a path's start, so the desorption barrier is taken as the binding's size. A reaction's values are those of the site where its path was followed, and its product may lie lower at another. A table of the fastest reaction's rates takes each method's own fastest at each temperature. But on a layer each reaction's way in from the gas was followed too, and gives the top where it's the harder step. A layer's loss counts from the intact layer, with any co-reactant apart. It's that of one of the better-held molecules, so a weaker one may go sooner, and the last ones later. A method that has no value for it is given r²SCAN+rVV10's in the fates. Those and the uptakes are a freshly dosed layer's, before any co-reactant. A star marks what is bound to the surface, and ·H a molecule or ligand that has taken up a hydrogen.", "rates": {"about": "Rates are by transition-state theory, from each named method's energies on r²SCAN+rVV10's structures, with a value for each temperature. The spread is the range of the methods' logarithms. rev-vdW-DF2 and optB88-vdW are close kin, so their agreement shows little. Gases are ideal, with their translation, rigid rotation, symmetry number and spin. Calculated vibrations are r²SCAN+rVV10's harmonic ones, of the whole molecule and of the surface's light atoms that it engages. A small imaginary one counts as real, and any under 50 cm⁻¹ is raised to that. Estimated vibrations come from a rule of ours, which turns a gas's rigid motions into soft vibrations and is fitted to calculated ones, so their prefactors are only typical ones. On 919 calculated states, most of them outside that fit, it misses the free energy's thermal part by 12% on average (about 13-fold in a rate at 280 °C), and by far more with bulky ligands, so it's shifted to match a like calculated state where there is one. For a bulky precursor that is bonded or reacting on an insulator's layer, that shift instead comes from fits of ours to how tightly its structure is held, made on about 4,000 calculated states. With each face left out in turn, they miss those states' thermal part by 5% on average (about threefold in a rate at 250 °C). They're less sure in the most crowded states, and at a top that is no saddle. On a conductor's layer the same fits are used, and are less sure, since they were made on insulators. They're corrected there by half of their mean miss on the clean face, for that precursor or else for others. Every site is taken to cover 0.2 nm², to match the calculated one, to ignore its neighbours and to trap each molecule that strikes it while it's empty. Desorption follows from that by detailed balance. “At once” marks a constant over kT/h, about 10¹³ s⁻¹, where this theory fails and no spread is given. A reaction's rate is how fast an unreacted site is converted for good, if that were its only reaction. A product can fall back until its by-product leaves, or until a further step uses it up, which is assumed to take a second. Only the time that a site spends unreacted is counted, so a rate can exceed that step's. A layer's group that leaves as a molecule counts as lost only once it's in the gas. An H atom that splits off an arriving molecule on a metal is assumed not to return. The rate includes the wait for a molecule, so it can't exceed the collisions, and methods that all reach that limit may still differ on the barrier. Tunnelling, other conformers and a weakly bound molecule's free gliding are left out, so the spread isn't the whole error. These are single steps on an ideal face, and not rates of growth.", "celsius": [150, 250, 350], "pressures_Pa": {"precursor": 10, "inhibitor": 100, "co-reactant": 100}}, "surfaces": {"Cu(111)": {"is": "bare Cu(111)", "work_function_eV": {"r²SCAN+rVV10": 4.93}}, "SiO₂": {"is": "amorphous SiO₂ with 4.1 OH per nm²", "note": "This is one patch of 1.5 nm² of one glass, whose sites differ from each other and from other patches'. It has strained small rings, and hollows about 5 Å deep.", "slab's_band_edges_from_the_vacuum_eV": {"r²SCAN+rVV10": {"highest_filled": -8.15, "lowest_empty": -1.93}, "HSE06-D3(BJ)": {"highest_filled": -9.09, "lowest_empty": -1.75}}}}, "precursor_on_the_clean_surfaces": {"Cu(111)": {"cell": "0.88 nm², 64 atoms before the gas, 4×4 k-points and 510 eV", "doubts": ["Some of these results are doubtful; see the notes after them."], "whole_molecule": {"held_by": "3 bonds between its N and the face's Cu and 3 bonds between its Hf and the face's Cu", "shortest_distances_Å": {"its N to the face's Cu": 2.24, "its Hf to the face's Cu": 3.09}, "its_most_stretched_bond": "Hf–N, by 4%", "bader_charge_of_the_bound_molecule_e": 0.0, "binding_energy_eV": {"r²SCAN+rVV10": -1.37, "rev-vdW-DF2": -0.8, "optB88-vdW": -1.01, "spread": "0.57 eV (42%)"}, "vibrations": "calculated", "desorption": {"log10_prefactor_per_second_at_250_C": 21.4, "log10_rate_constant_per_second": {"r²SCAN+rVV10": [5.9, 8.9, 10.8], "rev-vdW-DF2": [12.6, "at once", "at once"], "optB88-vdW": [10.1, 12.3, "at once"], "spread": [6.7, null, null]}}}, "fastest_reaction_by_r²SCAN+rVV10_at_250_C": {"equation": "HfCp(NMe₂)₃ → C₁₁H₂₂HfN₃* + H*, by C–H scission", "doubts": ["Some of these results are doubtful; see the notes after them."], "sort": "scission of one of its C–H bonds", "lengths_at_its_top_Å": {"C–H, parting": 1.83}, "bader_charge_of_the_gas's_atoms_at_its_end_e": 0.03, "reaction_energy_eV": {"r²SCAN+rVV10": -0.87, "rev-vdW-DF2": -0.5, "optB88-vdW": -0.7, "spread": "0.37 eV (43%)"}, "vibrations": "calculated", "log10_prefactor_per_second_at_250_C": 15.0, "notes_on_the_results": {"doubts": ["By r²SCAN+rVV10 at 250 °C its H could return within a second, so its rate holds only if that H is carried off."]}}, "other_reactions": [{"equation": "HfCp(NMe₂)₃ → Hf(C₅H₅)(NMe₂)₂* + NMe₂*", "doubts": ["Some of these results are doubtful; see the notes after them."], "r²SCAN+rVV10": {"reaction_energy_eV": -1.3}, "notes_on_the_results": {"doubts": ["At 250 °C its product mostly falls back.", "On its path the molecule comes near its periodic image, so the values include that contact."]}}, {"equation": "HfCp(NMe₂)₃ → Hf(NMe₂)₃* + C₅H₅*", "doubts": ["Some of these results are doubtful; see the notes after them."], "r²SCAN+rVV10": {"reaction_energy_eV": -1.75}, "notes_on_the_results": {"doubts": ["Another proposed path, which might be lower, came to nothing in DFT.", "On its path the molecule comes near its periodic image, so the values include that contact.", "Its reaction energy is that of a lower form of the product, to which no way was calculated."]}}], "notes_on_the_results": {"doubts": ["The bound molecule comes within 2.3 Å of its periodic image, so its energy includes that contact."]}}, "SiO₂": {"cell": "1.45 nm², 101 atoms before the gas, 1×1 k-points and 540 eV", "doubts": ["Some of these results are doubtful; see the notes after them."], "whole_molecule": {"held_by": "1 hydrogen bond between its N and the face's H", "shortest_distances_Å": {"its N to the face's H": 1.6}, "its_most_stretched_bond": "Hf–N, by 5%", "bader_charge_of_the_bound_molecule_e": 0.15, "binding_energy_eV": {"r²SCAN+rVV10": -1.3, "rev-vdW-DF2": -1.15, "optB88-vdW": -1.51, "HSE06-D3(BJ)": -1.37, "ωB97M-V": -1.32, "spread": "0.36 eV (28%)"}, "vibrations": "calculated", "desorption": {"log10_prefactor_per_second_at_250_C": 20.6, "log10_rate_constant_per_second": {"r²SCAN+rVV10": [6.2, 9.0, 10.9], "rev-vdW-DF2": [8.0, 10.4, 12.0], "optB88-vdW": [3.7, 6.9, 9.1], "HSE06-D3(BJ)": [5.4, 8.3, 10.3], "ωB97M-V": [6.0, 8.8, 10.7], "spread": [4.3, 3.5, 2.9]}}}, "fastest_reaction_by_r²SCAN+rVV10_at_250_C": {"equation": "O–H* + HfCp(NMe₂)₃ → O–Hf(C₅H₅)(NMe₂)₂* + HNMe₂", "sort": "exchange of its NMe₂ with the face's O–H", "lengths_at_its_top_Å": {"O–H, parting": 1.85, "H–N, forming": 1.02, "Hf–O, forming": 2.92}, "reaction_energy_with_the_by_product_in_the_gas_eV": {"r²SCAN+rVV10": -1.74, "rev-vdW-DF2": -1.66, "optB88-vdW": -1.95, "HSE06-D3(BJ)": -1.9, "ωB97M-V": -1.85, "spread": "0.29 eV (17%)"}, "desorption_barrier_of_the_by_product_eV": {"r²SCAN+rVV10": 0.58, "rev-vdW-DF2": 0.46, "optB88-vdW": 0.57, "HSE06-D3(BJ)": 0.44, "ωB97M-V": 0.62, "spread": "0.18 eV (31%)"}, "vibrations": "calculated"}, "other_reactions": [{"equation": "O–H* + HfCp(NMe₂)₃ → O–Hf(NMe₂)₃* + CpH", "doubts": ["Some of these results are doubtful; see the notes after them."], "r²SCAN+rVV10": {"reaction_energy_with_the_by_product_in_the_gas_eV": -0.67}, "notes_on_the_results": {"doubts": ["Another proposed path, which might be lower, came to nothing in DFT."]}}], "notes_on_the_results": {"doubts": ["One of its paths starts from a minimum at about -1.8 eV in r²SCAN+rVV10, which lies below the bound molecule but wasn't counted as whole. A molecule that settles there is held more firmly, and may face higher barriers, than is given."]}}}, "inhibitor_on_the_clean_surfaces": {"Cu(111)": {"cell": "0.88 nm², 64 atoms before the gas, 4×4 k-points and 510 eV", "whole_molecule": {"held_by": "1 bond between its S and the face's Cu", "shortest_distances_Å": {"its S to the face's Cu": 2.39}, "bader_charge_of_the_bound_molecule_e": 0.06, "binding_energy_eV": {"r²SCAN+rVV10": -1.17, "rev-vdW-DF2": -0.87, "optB88-vdW": -0.97, "spread": "0.30 eV (26%)"}, "vibrations": "calculated", "desorption": {"log10_prefactor_per_second_at_250_C": 17.1, "log10_rate_constant_per_second": {"r²SCAN+rVV10": [4.4, 6.8, 8.5], "rev-vdW-DF2": [7.9, 9.7, 10.9], "optB88-vdW": [6.7, 8.7, 10.1], "spread": [3.5, 2.9, 2.4]}}}, "fastest_reaction_by_r²SCAN+rVV10_at_250_C": {"equation": "PhSH → SPh* + H*, by S–H scission", "sort": "scission of its S–H bond", "lengths_at_its_top_Å": {"S–H, parting": 1.7}, "bader_charge_of_the_gas's_atoms_at_its_end_e": -0.71, "vibrations": "calculated", "log10_prefactor_per_second_at_250_C": 12.9}, "other_reactions": [{"equation": "PhSH → SH* + C₆H₅*", "notes_on_the_results": {"doubts": ["At 250 °C its product mostly falls back."]}}]}, "SiO₂": {"cell": "1.45 nm², 101 atoms before the gas, 1×1 k-points and 540 eV", "whole_molecule": {"held_by": "1 hydrogen bond between its S and the face's H and 1 hydrogen bond between its H and the face's O", "shortest_distances_Å": {"its S to the face's H": 2.16, "its H to the face's O": 2.23}, "bader_charge_of_the_bound_molecule_e": 0.07, "binding_energy_eV": {"r²SCAN+rVV10": -0.94, "rev-vdW-DF2": -0.9, "optB88-vdW": -1.17, "HSE06-D3(BJ)": -1.11, "ωB97M-V": -0.98, "spread": "0.27 eV (29%)"}, "vibrations": "calculated", "desorption": {"log10_prefactor_per_second_at_250_C": 17.4, "log10_rate_constant_per_second": {"r²SCAN+rVV10": [7.6, 9.5, 10.7], "rev-vdW-DF2": [8.1, 9.9, 11.1], "optB88-vdW": [4.9, 7.3, 8.9], "HSE06-D3(BJ)": [5.6, 7.9, 9.4], "ωB97M-V": [7.1, 9.1, 10.4], "spread": [3.2, 2.6, 2.2]}}}, "fastest_reaction_by_r²SCAN+rVV10_at_250_C": {"equation": "OH* + PhSH → SPh* + H₂O", "sort": "condensation of its S–H with the face's O–H group", "lengths_at_its_top_Å": {"S–H, parting": 1.93, "Si–O, parting": 1.78, "H–O, forming": 1.03, "Si–S, forming": 2.59}, "reaction_energy_with_the_by_product_in_the_gas_eV": {"r²SCAN+rVV10": 0.26, "rev-vdW-DF2": 0.22, "optB88-vdW": 0.11, "HSE06-D3(BJ)": 0.05, "ωB97M-V": 0.19, "spread": "0.21 eV (81%)"}, "desorption_barrier_of_the_by_product_eV": {"r²SCAN+rVV10": 0.32, "rev-vdW-DF2": 0.23, "optB88-vdW": 0.28, "HSE06-D3(BJ)": 0.21, "ωB97M-V": 0.27, "spread": "0.11 eV (34%)"}, "vibrations": "calculated", "log10_prefactor_per_second_at_250_C": 11.1}, "other_reactions": [{"equation": "PhSH → SPh* + H*, by S–H scission, opening one of the face's Si–O bonds", "notes_on_the_results": {"doubts": ["At 250 °C its product mostly falls back."]}}]}}, "inhibitor_layers": {"Cu(111)": {"form": "a layer of C₆H₅S from PhSH, held by S–Cu bonds (PhSH → C₆H₅S* + ½ H₂)", "molecules_in_the_cell": 8, "molecules_per_nm2": 5.4, "height_Å": 6.9, "bonds_to_the_face": {"S–Cu": {"for_each_molecule": 3.0, "mean_Å": 2.31}}, "share_of_the_face_hidden_from_above": 1.0, "widest_opening_from_above_Å": 0.1, "widest_opening_with_one_missing_Å": 1.7, "energy_of_adding_the_first_eV": {"r²SCAN+rVV10": -1.88, "rev-vdW-DF2": -1.42, "optB88-vdW": -1.44, "spread": "0.46 eV (24%)"}, "loss_by_heat": {"equation": "2 C₆H₅S* → (C₆H₅S)₂", "doubts": ["Some of these results are doubtful; see the notes after them."], "reaction_energy_with_the_by_product_in_the_gas_eV": {"r²SCAN+rVV10": 2.64, "rev-vdW-DF2": 1.85, "optB88-vdW": 2.14, "spread": "0.79 eV (30%)"}, "vibrations": "calculated and estimated", "log10_rate_per_molecule_per_second": {"r²SCAN+rVV10": [-10.6, -6.0, -2.8], "rev-vdW-DF2": [-6.1, -2.4, 0.2], "optB88-vdW": [-5.7, -2.0, 0.5], "spread": [4.9, 4.0, 3.3]}, "notes_on_the_results": {"doubts": ["A constrained structure stands in for its transition state, so its rate is rough.", "The layer is crowded, in that its weakest molecule gains 0.5 eV less than a lone one in r²SCAN+rVV10. Any one molecule's loss can relieve that, so a fast loss may only thin the layer."]}}, "loss_by_H₂O": {"equation": "C₆H₅S* + H₂O → PhSH + OH*", "doubts": ["Some of these results are doubtful; see the notes after them."], "reaction_energy_with_the_by_product_in_the_gas_eV": {"r²SCAN+rVV10": 0.98, "rev-vdW-DF2": 0.82, "optB88-vdW": 0.92, "spread": "0.16 eV (16%)"}, "vibrations": "calculated", "log10_rate_per_molecule_per_second": {"r²SCAN+rVV10": [-4.8, -3.4, -2.5], "rev-vdW-DF2": [-5.8, -4.2, -3.1], "optB88-vdW": [-4.9, -3.5, -2.5], "spread": [1.0, 0.8, 0.6]}, "notes_on_the_results": {"doubts": ["This is of H₂O's binding. The face has rearranged under the bound molecule, in that 3 of its Cu–S bonds parted. The binding includes that, and no barrier to it was searched for.", "The layer is crowded, in that its weakest molecule gains 0.5 eV less than a lone one in r²SCAN+rVV10. Any one molecule's loss can relieve that, so a fast loss may only thin the layer."]}}}, "SiO₂": {"no_layer": "No layer was built, since by r²SCAN+rVV10 the whole molecule leaves within a second even at 100 °C, and no reaction that was found would leave a lasting product within an hour at 1 kPa and up to 400 °C."}}, "precursor_on_a_full_layer": {"Cu(111)": {"cell": "1.48 nm², with 204 atoms in the slab and its layer, 2×2 k-points and a cutoff of 510 eV", "not_searched": ["The clean face's reaction HfCp(NMe₂)₃ → Hf(NMe₂)₃* + C₅H₅* wasn't searched here.", "The products of scission of its Hf–NMe₂ bond didn't keep their bonds as DFT relaxed them."], "whole_molecule": {"held_by": "no bond or hydrogen bond, going by distances", "shortest_distances_Å": {"its Hf to an inhibitor's H": 3.27}, "height_of_its_Hf_above_the_undisturbed_layer's_highest_heavy_atom_Å": 4.1, "bader_charge_of_the_bound_molecule_e": 0.01, "binding_energy_eV": {"r²SCAN+rVV10": -0.65, "rev-vdW-DF2": -0.61, "optB88-vdW": -0.9, "spread": "0.29 eV (45%)"}, "vibrations": "estimated", "desorption": {"log10_rate_constant_per_second": {"r²SCAN+rVV10": [12.7, "at once", "at once"], "rev-vdW-DF2": ["at once", "at once", "at once"], "optB88-vdW": [9.8, 11.6, 12.8]}}}}}, "precursor_on_a_layer_with_one_molecule_missing": {"Cu(111)": {"cell": "1.48 nm², with 192 atoms in the slab and its layer, 2×2 k-points and a cutoff of 510 eV", "not_searched": ["The clean face's reaction HfCp(NMe₂)₃ → Hf(NMe₂)₃* + C₅H₅* wasn't searched here."], "whole_molecule": {"held_by": "no bond or hydrogen bond, going by distances", "shortest_distances_Å": {"its H to an inhibitor's H": 2.15}, "height_of_its_Hf_above_the_undisturbed_layer's_highest_heavy_atom_Å": 3.9, "bader_charge_of_the_bound_molecule_e": 0.01, "binding_energy_eV": {"r²SCAN+rVV10": -0.69, "rev-vdW-DF2": -0.58, "optB88-vdW": -0.87, "spread": "0.29 eV (42%)"}, "vibrations": "estimated", "desorption": {"log10_rate_constant_per_second": {"r²SCAN+rVV10": [12.2, "at once", "at once"], "rev-vdW-DF2": ["at once", "at once", "at once"], "optB88-vdW": [10.1, 11.8, 13.0]}}}, "other_reactions": [{"equation": "HfCp(NMe₂)₃ → C₁₁H₂₂HfN₃* + H*, by C–H scission", "doubts": ["Its way in between the inhibitors wasn't followed all the way from the gas, and may have a higher point.", "Some of these results are doubtful; see the notes after them."], "r²SCAN+rVV10": {"reaction_energy_eV": 0.72}, "notes_on_the_results": {"doubts": ["Its saddle wasn't followed down to the reactants and the products.", "Its product has a HfC₁₁H₂₂N₃ with no bond to the face or the layer. Whether that would stay wasn't calculated.", "The search drew one of the face's own Cu atoms 2.0 Å up, and the energies include that. No barrier to that was calculated."]}}]}}, "comparison": {"about": "These are calculated steps on ideal slabs, and no forecast of whether or where a film grows, even where the methods agree. A rule that we built on such steps called 22 of 50 published cases of selective deposition rightly (44%), where always saying “no selectivity” gets 25. What follows comes from the same states as the rates above. The precursor's uptake is how often an empty site gains it for at least a second. Where the bound molecule stays that long, every collision is assumed to count, less any that a calculated saddle before that state turns back. Otherwise it's the collisions times the chance of its likeliest reaction that leaves its central atom there. It has a range where a product can fall back or carry that atom off, or where the whole molecule, if it ignored its neighbours, would fill most sites but leaves within a second, as the further step that uses that state up takes a second or no time. Where r²SCAN+rVV10 has a by-product leave within that second, its calculated exit is the further step, and gives no range. By our own criterion the inhibitor stays where a lone molecule takes the layer's form within 100 s at 100 Pa, and then can't return to the gas within a second. A form that loses an H to a metal, or an acidic one to a bare metallic nitride's N or a metal's adsorbed O (whose hop to the metal is assumed), stays instead unless it's over 0.2 eV uphill in free energy, with that H adsorbed or gone as H₂ at 0.1 Pa, and always where we lack the H's energy. The layer is then taken to be complete, unless heat removes one of its molecules, or takes one over the top of a scission on a metal (other than a β hydrogen's), within a second, which may only thin it, and the precursor then has no rate. Nor has it where a form that wouldn't last crosses such a top, or loses one of two fragments other than H, sooner than it returns to the gas. Otherwise, where no form stays the surface is taken to be clean, though a few molecules may still break there, and where only another form does, whose layer wasn't calculated, the precursor has no rate. A layer is full by our own cut-off on what a further molecule gains, and a missing molecule's site is as it was before the inhibitor came. Further bonds, cross-links and reactions of a molecule's leftover ligands are left out, and only a few sorts of loss were searched. A form that has given off a by-product is assumed not to return, though on a hydroxylated oxide it might, by taking a neighbouring OH's proton.", "the_inhibitor's_fate": {"Cu(111)": {"r²SCAN+rVV10": ["stays", "stays", "stays"], "rev-vdW-DF2": ["stays", "stays", "thins or decomposes"], "optB88-vdW": ["stays", "stays", "thins or decomposes"]}, "SiO₂": {"r²SCAN+rVV10": ["reacts too slowly to stay", "reacts too slowly to stay", "reacts too slowly to stay"], "rev-vdW-DF2": ["reacts too slowly to stay", "reacts too slowly to stay", "reacts too slowly to stay"], "optB88-vdW": ["reacts too slowly to stay", "reacts too slowly to stay", "reacts too slowly to stay"], "HSE06-D3(BJ)": ["reacts too slowly to stay", "reacts too slowly to stay", "reacts too slowly to stay"], "ωB97M-V": ["reacts too slowly to stay", "reacts too slowly to stay", "reacts too slowly to stay"]}}, "log10_of_the_precursor's_uptake_on_Cu(111)_over_that_on_SiO₂": {"without the inhibitor": {"r²SCAN+rVV10": [0.0, -0.1, -0.8], "rev-vdW-DF2": [-1.6, -2.5, -3.1], "optB88-vdW": [-0.1, -0.8, -1.6], "spread": [1.6, 2.4, 2.3]}}, "at_250_C": {"the inhibitor": "By r²SCAN+rVV10, on Cu(111) the inhibitor stays, and on SiO₂ it reacts too slowly to stay.", "without the inhibitor": "By r²SCAN+rVV10, on Cu(111) the precursor is taken up by reacting (HfCp(NMe₂)₃ → C₁₁H₂₂HfN₃* + H*, by C–H scission), at about 10^4 s⁻¹. On Cu(111) that holds only if the H that it loses doesn't return, which is unlikely unless it reacts further, as the step is uphill in free energy even with that H gone as H₂. On SiO₂ the precursor is taken up by reacting (O–H* + HfCp(NMe₂)₃ → O–Hf(C₅H₅)(NMe₂)₂* + HNMe₂), at about 10^4 s⁻¹. Its calculated uptake is within tenfold on the two by r²SCAN+rVV10 and optB88-vdW, but at least tenfold faster on SiO₂ by rev-vdW-DF2. It's over 1 s⁻¹ on both by all 3 methods."}}, "run_times": {"about": "Measured hours of all the calculations that this pair draws on, most of which other records share. A card is a GPU.", "programs": ["dft", "dft", "PET-MAD-S 1.6.0", "dft-python", "simple-dftd3 1.7"], "r²SCAN+rVV10": {"core_hours": 2251.15, "card_hours": 0.39}, "rev-vdW-DF2": {"core_hours": 252.8}, "optB88-vdW": {"core_hours": 276.18}, "HSE06-D3(BJ)": {"core_hours": 2.63, "card_hours": 0.12}, "ωB97M-V": {"core_hours": 16.8, "card_hours": 0.24}, "searches, and other runs": {"core_hours": 953.85, "card_hours": 0.24}}}